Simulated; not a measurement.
{"formula": "SrMnCuGe2", "space_group": "I-4m2", "property": "magnetic ground state among collinear orders", "method": {"name": "r²SCAN", "program": "dft", "known_error": "On metals of V to Ni other than oxides and halides in our tests, it told rightly whether a magnet has a net moment or is an antiferromagnet in 82 of 96, made strong magnets' net moments 14% too large on average, and gave moments to 13 of 22 that have no magnetic order. Its competing phases and elements may have used any of our builds. Put on one zero, their energies agreed within 0.13 meV per atom in nine of ten, but about one magnetic run in fifty ended in another state."}, "notes": ["The moments are spins alone, and a site's is that within a sphere whose radius is about 0.4 of its atom's shortest bond.", "Plain r²SCAN's moments in the antiferromagnetic metals that we tested were about right where the measured ones are large, but 1 to 2 μB too high where those are about 2 μB or less. Plain r²SCAN also gives moments, small or large, to many metals that have no magnetic order."], "caution": "Some of these results are doubtful; see the notes after them.", "structure": {"cell": {"a": 4.269, "c": 10.676}, "sites": [["Sr", "2a", 0, 0, 0], ["Mn", "2c", 0, 0.5, 0.25], ["Cu", "2d", 0, 0.5, 0.75], ["Ge", "4e", 0, 0, 0.376]], "relaxed_in": "r²SCAN", "starting_structure": "a calculated one from the Alexandria database"}, "values": {"magnetic_order": "antiferromagnetic", "kind_of_order_is_decided_in_this_method": false, "net_moment_μB_per_formula_unit": 0.0, "site_moments_μB": {"Mn": [3.77, -3.77], "Ge": [0.11, -0.11]}, "list_of_orders": [{"order": "parallel spins", "energy_meV_per_magnetic_atom": 0}, {"order": "the ground state's order (spins opposed in none of the Mn–Mn pairs at 4.29 Å, none at 6.07 Å and all at 6.09 Å)", "energy_meV_per_magnetic_atom": 0.2}, {"order": "spins opposed in 1/4 of the Mn–Mn pairs at 4.29 Å, half at 6.07 Å and 3/4 at 6.09 Å", "energy_meV_per_magnetic_atom": 33}, {"order": "spins opposed in half of the Mn–Mn pairs at 4.29 Å, all at 6.07 Å and half at 6.09 Å", "energy_meV_per_magnetic_atom": 86}, {"order": "spins opposed in all of the Mn–Mn pairs at 4.29 Å, none at 6.07 Å and half at 6.09 Å", "energy_meV_per_magnetic_atom": 153}]}, "ground_state": {"method": "r²SCAN", "program": "dft", "energy_above_hull_meV_per_atom": 12}, "notes_on_the_results": {"notes": ["By their coarse meshes of k-points, the list's energies can be several meV off.", "The magnetic order is undecided, since the lowest states are too close to rank with confidence. One of them has a net moment of 4.0 μB per formula unit, and the values are for another. Spins are parallel out to 6.04 Å, and opposed in all of the Mn–Mn pairs at 6.13 Å and in none at 8.54 Å. The spins form alternating (001) layers, 5.3 Å apart.", "This is the lowest state found from five collinear starts. The list's distances and energies, per Mn, are from rougher runs with fewer k-points, on the structure relaxed from parallel spins. With the two compared states relaxed and with the full k-points, this state lies 2.4 meV per Mn below parallel spins."]}}